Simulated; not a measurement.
{"material": "amorphous Ge₃₁Sb₂₃Se₂₅Te₂₁", "nominal_atomic_percent": {"Ge": 31.0, "Sb": 23.0, "Se": 25.0, "Te": 21.0}, "how_its_cells_were_made": "A learned potential (a NEP) cooled 6 melts of about 100 atoms (starting temperature 1200 K) at 0.7 K/ps, under 0.3 GPa, and another, PET-MAD, annealed them. VASP, in r²SCAN+rVV10 without spin, then relaxed each glass's atoms and volume at 0 K. The melts were cooled under a load, which was chosen to bring six trial glasses near their measured densities. So fast a quench leaves more disorder than a real glass has, and the composition may really crystallise or unmix.", "cell": "Number 2 of 6. One cell's values scatter about the glass's.", "atoms_in_the_cell": {"Ge": 32, "Sb": 24, "Se": 26, "Te": 22}, "structure": {"method": "A learned potential's quench, last relaxed in r²SCAN+rVV10 by our DFT code.", "cubic_cell_side_angstrom": 14.632, "positions_angstrom": {"Ge": [[3.39, 0.94, 9.98], [0.12, 7.8, 8.46], [3.1, 8.96, 11.36], [4.54, 0.81, 7.68], [7.42, 1.87, 9.88], [13.0, 4.63, 10.12], [7.65, 11.25, 13.59], [13.75, 13.06, 1.39], [14.31, 5.1, 3.99], [6.48, 11.18, 4.73], [12.83, 7.28, 6.71], [14.31, 1.19, 5.44], [6.86, 8.29, 10.66], [7.47, 9.79, 2.93], [5.47, 2.95, 5.03], [5.04, 9.15, 7.37], [10.03, 3.23, 4.32], [6.75, 9.04, 13.0], [8.65, 7.88, 7.27], [3.42, 6.57, 10.77], [12.44, 3.45, 7.89], [2.67, 5.21, 12.73], [10.49, 11.07, 0.93], [14.55, 1.9, 3.05], [1.14, 14.41, 6.99], [0.07, 9.24, 4.02], [3.86, 8.48, 3.34], [9.63, 4.19, 12.92], [10.61, 3.89, 10.68], [2.84, 10.41, 6.57], [7.46, 5.69, 4.44], [4.1, 10.7, 4.41]], "Sb": [[3.22, 6.3, 4.75], [3.03, 14.44, 2.81], [10.92, 8.15, 12.96], [3.88, 12.54, 13.48], [1.82, 5.5, 2.25], [8.94, 0.38, 11.6], [11.34, 10.22, 4.13], [7.21, 0.43, 7.32], [6.99, 4.84, 13.27], [11.42, 14.35, 3.57], [2.64, 13.02, 10.87], [0.3, 9.58, 13.16], [13.35, 10.22, 10.87], [7.66, 3.13, 1.06], [13.77, 3.79, 12.64], [5.96, 5.8, 10.24], [0.47, 14.2, 12.32], [3.75, 0.61, 0.05], [7.33, 13.76, 4.36], [1.23, 10.44, 9.44], [12.5, 14.22, 8.7], [6.47, 13.47, 12.58], [0.92, 12.15, 14.28], [8.89, 12.57, 10.06]], "Se": [[7.21, 10.16, 6.8], [9.97, 11.15, 13.12], [0.1, 0.63, 1.04], [4.02, 12.08, 2.43], [9.24, 1.17, 3.11], [2.06, 2.91, 3.18], [6.65, 13.03, 8.81], [3.95, 3.0, 6.8], [10.32, 13.06, 7.97], [5.31, 4.73, 3.46], [8.78, 3.78, 9.17], [1.15, 1.23, 8.89], [9.95, 12.41, 4.6], [9.41, 8.53, 3.53], [13.05, 7.21, 4.21], [7.65, 3.44, 5.85], [3.32, 13.84, 6.26], [8.97, 8.58, 9.66], [1.57, 8.34, 5.86], [12.01, 0.94, 6.05], [5.43, 1.02, 3.57], [9.79, 2.34, 14.46], [11.41, 13.42, 0.81], [4.4, 8.94, 13.51], [9.06, 4.94, 2.63], [7.77, 11.66, 1.36]], "Te": [[11.45, 5.63, 14.17], [1.85, 5.78, 8.82], [14.4, 12.15, 7.35], [5.67, 2.69, 11.79], [12.74, 9.21, 0.37], [5.93, 6.62, 7.47], [10.94, 5.49, 6.93], [1.79, 2.87, 11.98], [12.71, 7.23, 10.2], [12.65, 3.6, 2.54], [0.34, 6.15, 13.54], [5.97, 7.9, 1.92], [4.1, 4.88, 0.23], [1.67, 8.68, 1.84], [0.09, 3.76, 6.38], [8.48, 7.62, 14.41], [11.49, 1.43, 10.92], [12.77, 12.92, 11.41], [6.52, 0.15, 0.44], [14.12, 12.56, 3.9], [11.51, 9.59, 6.95], [5.08, 10.1, 9.88]]}}, "density": {"method": "The volume that VASP's r²SCAN+rVV10 gave after the learned potential's quench.", "known_error": "It was about 4% under the measured density in 32 chalcogenide glasses and films.", "g_per_cm3": 5.36}, "thermal_conductivity": {"method": "Calculated by the harmonic theory of Allen and Feldman, in r²SCAN+rVV10 without spin, by our plane-wave PAW DFT code. That relaxed the cell's atoms again at its volume, to 0.003 eV/Å, and found its force constants by perturbation theory, at 300 eV and Γ. They were interpolated to 4×4×4 wavevectors. The long-ranged forces of the Born charges are left out in this cell, where the filled and empty levels at that k-point, which may be a defect's, lie within 0.5 eV, and the levels there are smeared by 0.05 eV. A mode's diffusivity sums its couplings to the others by the heat flux, and we gave that sum's delta function a Gaussian's standard deviation of 0.32 meV, which is four spacings of the lower half of the modes. The modes have Bose–Einstein statistics, and the structure is frozen at every temperature. Anharmonicity, the long free paths of sound waves, any electrons' heat and a film's interfaces are left out.", "known_error": "It usually reads low, and it failed its check on changes. For about 35 chalcogenide glasses and films at room temperature, it gave a median of about 0.75 of the measured value, and 0.6 to 1.15 for eight in ten. Most bulk selenides read about 0.7, as did Ge₂Sb₂Te₅, the best-measured film, while one laboratory's films and two Te-rich glasses mostly read high. It followed the changes among bulk Ge–Ga–Se glasses, but among like tellurides it did worse than assuming none. Other temperatures are unchecked, and many such glasses soften or crystallise below 600 K.", "at_300_k_w_per_m_k": 0.173, "along_x_y_and_z_at_300_k_w_per_m_k": [0.18, 0.172, 0.166], "by_temperature_w_per_m_k": {"100 K": 0.16, "150 K": 0.167, "200 K": 0.17, "250 K": 0.172, "300 K": 0.173, "400 K": 0.173, "500 K": 0.174, "600 K": 0.174}}, "run_times": ["r²SCAN+rVV10 relaxation, perturbation theory and Allen–Feldman sums in our DFT code (104 atoms): 1,206 s on 16 vCPUs (AMD EPYC)."]}